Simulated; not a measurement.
{"formula": "LuSe", "space_group": "Fm-3m", "property": "surface energy and work function", "of": {"face": "(1 1 1)", "termination": "half a plane of Se, with Lu at 1.62 Å beneath it as cut"}, "method": {"name": "r²SCAN on a slab", "program": "dft", "known_error": "In our r²SCAN tests, work functions were 0.2 eV too low on average and up to 0.7 (37 faces of 16 crystals), and five elements' mean surface energies within 21% of measurement; compounds' are untested."}, "notes": ["The surface stress is rough: in our test on one face of a metal, it went from 0.8 to 1.9 N/m with the mesh and the thickness.", "The cut leaves half of one plane on each side, and a face that ends in a whole plane can have very different values.", "The cut breaks 22.0 Lu–Se (2.80 Å) bonds per nm², for the two new faces together.", "The slab is bare and stoichiometric. A learned potential (PET-OMat) chose its cut and starting positions, from which r²SCAN relaxed it. A reconstruction may have been missed, and no other thickness was tried."], "caution": "The crystal's structure or ground state is in some doubt; see the notes after the results.", "structure": {"cell": {"a": 5.606}, "sites": [["Lu", "4a", 0, 0, 0], ["Se", "4b", 0.5, 0.5, 0.5]], "relaxed_in": "r²SCAN", "starting_structure": "a measured one from the Crystallography Open Database", "slab": {"atoms": 20, "thickness_A": 16.2, "surface_cell": {"a": 3.96, "b": 6.87, "gamma": 90.0}}}, "values": {"surface_energy_J_per_m2": 0.79, "work_function_eV": 4.36, "tensile_surface_stress_averaged_over_directions_N_per_m": 1.8, "outer_atoms_move_out_from_slab_middle_A": {"Se": -0.02}}, "ground_state": {"method": "r²SCAN", "program": "dft", "energy_above_hull_meV_per_atom": 48, "magnetic_order": "none"}, "notes_on_the_results": {"notes": ["Another cut of this face gives 0.85 J/m², as the mean of its two sides.", "The remaining notes are on the crystal's structure and ground state.", "Learned potentials relaxed some other structures of this formula and put them higher, and DFT didn't calculate them, so one may still be lower."]}, "run_times": {"this_property": ["The learned potential PET-OMat, first guess at the structure, which DFT may not use (2 atoms): 6 s on 4 vCPUs (AMD EPYC).", "The learned potential PET-OMat, screening and relaxations of candidate slabs, 3 runs (at most 112 atoms): from 20 s (1 face) to 31 s (7 faces) on 16 vCPUs (Intel Xeon), summing to 71 s.", "r²SCAN relaxation in a fixed cell, 5 runs (cell with vacuum): from 10 s (12 atoms, 100 k-points, 7 steps) to 95 s (32 atoms, 35 k-points, 7 steps) on 16 vCPUs, summing to 3.9 min.", "r²SCAN single point, 7 runs: from 28 s (2 atoms, 4,116 k-points) to 73 s (4 atoms, 2,352 k-points) on 4 vCPUs (Intel Xeon), summing to 6.0 min.", "r²SCAN single point, 3 runs (cell with vacuum): from 21 s (16 atoms, 140 k-points) to 81 s (32 atoms, 70 k-points) on 16 vCPUs (Intel Xeon), summing to 2.2 min.", "Together these used 2.4 vCPU-hours.", "These runs were for 5 cuts of its faces together."]}}